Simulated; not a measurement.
{"formula": "Ca2RuH6", "space_group": "Fm-3m", "property": "dielectric response", "method": {"name": "r²SCAN perturbation theory, at 0 K", "program": "dft", "known_error": "In our tests against measurements, in r²SCAN, electronic permittivities under 5, in transition metals' compounds, were typically 10% off (4 crystals), and static ones under 20 were 4% off (85, mostly measured at room temperature)."}, "notes": ["The indices and the reflectance, at normal incidence, hold well below the gap and above the vibrations, and the polarisability is by Clausius and Mossotti's relation.", "Tensors have x along a and y in the plane of a and b, and a Born tensor is that of the atom at its site's listed position, with a row for each direction of the field.", "The listed frequencies are harmonic, at Γ and transverse, with each degenerate set given once. Stability away from Γ wasn't calculated.", "The remaining notes are on the crystal's structure and ground state.", "The gap in r²SCAN is typically 20 to 30% too narrow, by our tests."], "values": {"static_permittivity": 10.9, "electronic_permittivity": 4.31, "ionic_permittivity": 6.58, "refractive_index": 2.08, "principal_refractive_indices": [2.075, 2.075, 2.075], "birefringence": 0.0, "reflectance_below_the_gap": 0.122, "electronic_polarisability_Å3_per_formula_unit": 11.6, "static_permittivity_tensor": [[10.9, 0, 0], [0, 10.9, 0], [0, 0, 10.9]], "electronic_permittivity_tensor": [[4.31, 0, 0], [0, 4.31, 0], [0, 0, 4.31]], "born_charges_e": [{"site": "Ca", "mean": 2.22}, {"site": "Ru", "mean": -2.44}, {"site": "H", "mean": -0.33, "tensor": [[-0.87, 0, 0], [0, -0.06, 0], [0, 0, -0.06]]}], "infrared_active_frequencies_cm-1": [185, 886, 1593], "permittivity_that_each_adds": [6.29, 0.0, 0.29], "other_optical_frequencies_cm-1": [203, 460, 837, 837, 1821, 1859], "highest_polar_longitudinal_frequency_cm-1": 1647}, "structure": {"cell": {"a": 7.186}, "sites": [["Ca", "8c", 0.25, 0.25, 0.25], ["Ru", "4a", 0, 0, 0], ["H", "24e", 0.237, 0, 0]], "relaxed_in": "r²SCAN", "starting_structure": "a calculated one from the Materials Project"}, "ground_state": {"method": "r²SCAN", "program": "dft", "energy_above_hull_meV_per_atom": 0, "magnetic_order": "none"}, "notes_on_the_results": {"notes": ["Of the 6.58 that the ions add to the mean permittivity, 6.29 comes from the vibration at 185 cm⁻¹ (kinetic energy 57% Ca and 42% Ru). The polar vibrations' mean frequency, weighted by what each adds and taken over inverse squares, is 190 cm⁻¹.", "The lowest optical vibration's kinetic energy is 57% Ca and 42% Ru, and the highest one's 100% H.", "The structure's symmetry forbids piezoelectricity."]}, "run_times": {"this_property": ["r²SCAN DFPT Γ-point phonons, permittivity and Born charges with their ground state (9 atoms, 6×6×6 k-mesh, further k-points of its own for the field's response): 12 s on 16 vCPUs (Intel Xeon)."]}}